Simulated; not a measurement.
{"film": "amorphous In–Ga–Zn oxide (In:Ga:Zn = 1:3:6)", "defect": "one added H", "method": "Plane-wave PAW DFT in VASP 6.6.1, with the potentials In_d, Ga_d_GW, Zn, O and H, at 450 eV, in a periodic amorphous cell of about 72 metal atoms, made self-consistent at the one k-point (¼, ¼, ¼). Each run begins with a rough one in PBEsol, which in a charged cell gives a BRMIX warning, as it starts from neutral atoms. Every run is a single point at a structure that r²SCAN relaxed in our DFT code, in a cell that a learned potential had quenched. A defect's structure is a minimum from a search about one site. It needn't be the lowest there, nor its charge the stable one. The cell has one defect for about 100 O, and a uniform background cancels any charge. Its O are matched to the perfect film's by the least movement, which also names any vacant site, and a distance from the defect is from the nearest of that site and its H. The O K edge is the absorption of X-rays by one O's 1s electron, in the dipole approximation, as the mean of three polarisations. The cell is made self-consistent, without spin, with a whole 1s electron or half of one taken from that O and from the cell, in the meta-GGA r²SCAN or LAK. With that density held, the empty levels are found at four special k-points. A line's energy is its level, plus the cost in total energy of the whole hole in the same functional, plus one constant for each method, which puts crystalline ZnO's highest peak at 537.6 eV, the median of seven published spectra, which span 1.1 eV. Lines are Gaussians, 1 eV wide at half height, and there are no vibrations or excitations of a second electron. Everything is for 528 to 548 eV. The edge is where the cross-section first reaches 0.25 Mb, the mean energy is weighted by it, and a peak is a maximum that stands out by 3% of the highest. An initial-state shift is the depth of r²SCAN's 1s level with no hole, less the mean in the perfect cell. For that, the levels of the half of the atoms that lie furthest from the defect are aligned with the perfect cell's. The O is the hydroxyl's, or at a vacancy the one within 4 Å whose level the vacancy changes most, up or down. It's compared with the O at the same site of the perfect film. A film's spectrum would be the mean over all its O. The initial-state shifts aren't corrected for the charged defect's periodic images or background. In, Ga and Zn count as bonded to O within 2.65, 2.35 and 2.5 Å, and to H within 2.45, 2.2 and 2.25, and H to O within 1.3.", "film's_making": "The film is modelled by 8 cubic, periodic and stoichiometric cells of 154 atoms, with no surface and no hydrogen of their own. A learned potential cooled each from a melt, at 10 K/ps from 1,900 to 700 K, at no pressure. r²SCAN relaxed the cells to zero pressure, though a cube keeps a shear stress of about 1 GPa, and aged them: it put a vacancy (neutral, and +2) or a proton at each O, or a hydride beside each metal atom, relaxed, undid that and relaxed again, and kept any form that was over 0.04 eV lower with no O–O or metal–metal bond. A wider search can still find lower ones. A sputtered or ALD film isn't made so, and its structure may differ.", "known_errors": "At three sites in r²SCAN with a whole hole, a 3×3×3 mesh in place of the four k-points changed the cross-section by 1% on average, and moved the edge and peaks by at most 0.1 eV, though a faint peak can come or go. No larger cell was tried, and no second code has repeated a spectrum.", "lab_check": "Six measured peaks of crystalline β-Ga₂O₃, In₂O₃ and Mg(OH)₂ were compared with our nearest ones. On the scale that we had fixed beforehand, from the highest peaks of ZnO and MgO, r²SCAN's with a whole hole were 1.0 eV off on average, or 30% of the peaks' spacing, which misses our bar of 15%. That matched different peaks of MgO, so after seeing the spectra we set the scale here on ZnO alone. On it the miss is 0.5 eV (15%) with a whole hole in either functional, which is no fresh test. Half a hole does as well on the oxides, but gives no separate first peak in the hydroxide. The heights weren't checked, and we found no measured spectrum of a film like these or of a defect.", "series": "O K edges: added H atoms in amorphous In–Ga–Zn oxide (In:Ga:Zn = 1:3:6)", "cell": {"name": "cell 4, site 91", "atoms_with_no_defect": "In7 Ga21 Zn42 O84", "side_Å": 12.47, "film's_density_g/cm³": 5.44}, "charge": "+1", "hydrogen_is": "a hydroxyl", "atoms_within_4_Å_of_the_defect_or_described_below,_by_their_numbers_in_this_cell,_xyz_in_Å": "H 154: 0.00 0.00 0.00; O 106: 0.82 0.51 0.23; O 115: -1.44 -0.93 -0.29; Ga 14: 0.92 1.77 -1.19; Zn 62: -0.32 1.84 1.64; In 3: -0.14 -2.57 -0.08; O 97: -0.61 0.20 2.68; O 116: -0.18 1.17 -2.51; O 90: -0.54 2.74 -0.07; O 91: 1.81 -2.07 -0.75; In 4: 2.87 -0.35 0.08; Ga 12: -2.76 -0.33 0.87; Zn 57: 0.56 -1.31 2.92; O 143: 2.78 1.10 -1.45; O 127: -2.70 1.39 1.37; Zn 60: -2.76 -0.59 -1.90; O 102: 2.55 -1.29 1.97; O 103: -0.59 -2.77 2.19; O 81: 0.19 -2.04 -2.96; Ga 13: -0.09 -0.33 -3.58; O 120: 1.51 2.05 2.75; Zn 43: -2.65 2.70 -0.13; O 138: -3.21 1.36 -1.65; Zn 46: -1.83 2.18 -2.79", "O": "atom 106", "is": "a hydroxyl's O", "neighbours_(and_how_many_O_each_metal_has)": "Ga at 1.91 Å (5 O), In at 2.23 Å (6 O), Zn at 2.24 Å (6 O); H at 0.994 Å", "from_the_defect_Å": 0.99, "in_the_perfect_film": "Ga at 1.89 Å (5 O), Zn at 1.99 Å (4 O), In at 2.13 Å (6 O), In at 2.48 Å (6 O)", "moved_from_there_Å": 0.31, "initial-state_shift_in_r²SCAN_eV": 0.5, "of_which_the_change_from_the_perfect_film_eV": 1.01, "absorption_in_the_perfect_film": {"cross-section_in_Mb_at_every_0.5_eV_from_528_eV": {"r²SCAN, whole hole": "0.00 0.00 0.00 0.00 0.00 0.01 0.05 0.17 0.35 0.54 0.73 0.87 0.90 0.77 0.66 0.62 0.55 0.56 0.73 0.87 0.84 0.77 0.75 0.76 0.76 0.78 0.79 0.65 0.47 0.37 0.35 0.35 0.36 0.33 0.31 0.31 0.30 0.28 0.29 0.32 0.34", "r²SCAN, half a hole": "0.00 0.00 0.00 0.00 0.01 0.05 0.11 0.21 0.34 0.51 0.67 0.87 0.98 0.84 0.71 0.60 0.54 0.66 0.89 0.97 0.89 0.82 0.81 0.85 0.93 1.12 1.12 0.85 0.62 0.50 0.45 0.45 0.45 0.42 0.41 0.38 0.33 0.34 0.37 0.38 0.37", "LAK, whole hole": "0.00 0.00 0.00 0.00 0.00 0.02 0.06 0.19 0.35 0.54 0.71 0.84 0.88 0.75 0.64 0.60 0.54 0.55 0.73 0.85 0.80 0.74 0.73 0.72 0.70 0.73 0.77 0.64 0.46 0.37 0.35 0.35 0.36 0.33 0.31 0.31 0.29 0.28 0.29 0.32 0.34"}, "peaks_in_eV_(and_Mb)": {"r²SCAN, whole hole": "533.8 (0.91), 537.6 (0.88), 540.8 (0.80)", "r²SCAN, half a hole": "533.9 (0.98), 537.4 (0.97), 540.7 (1.16)", "LAK, whole hole": "533.8 (0.88), 537.5 (0.85), 540.9 (0.77)"}, "edge_eV": {"r²SCAN, whole hole": 531.74, "r²SCAN, half a hole": 531.66, "LAK, whole hole": 531.7}, "mean_energy_eV": {"r²SCAN, whole hole": 538.63, "r²SCAN, half a hole": 538.92, "LAK, whole hole": 538.62}}, "absorption_with_the_defect": {"cross-section_in_Mb_at_every_0.5_eV_from_528_eV": {"r²SCAN, whole hole": "0.00 0.00 0.00 0.00 0.00 0.00 0.00 0.00 0.01 0.03 0.09 0.21 0.34 0.50 0.67 0.75 0.76 0.89 1.03 0.99 0.92 1.16 1.40 1.27 1.08 0.94 0.78 0.73 0.76 0.69 0.59 0.49 0.39 0.34 0.34 0.35 0.37 0.37 0.36 0.34 0.30", "r²SCAN, half a hole": "0.00 0.00 0.00 0.00 0.00 0.00 0.00 0.01 0.02 0.06 0.12 0.19 0.29 0.40 0.55 0.71 0.72 0.67 0.62 0.55 0.63 0.88 1.13 1.29 1.40 1.46 1.32 1.22 1.15 1.04 0.91 0.72 0.57 0.49 0.46 0.45 0.48 0.49 0.47 0.40 0.38", "LAK, whole hole": "0.00 0.00 0.00 0.00 0.00 0.00 0.00 0.00 0.01 0.03 0.09 0.19 0.31 0.46 0.63 0.74 0.77 0.89 1.05 1.03 0.93 1.10 1.33 1.24 1.05 0.91 0.76 0.68 0.70 0.67 0.60 0.52 0.41 0.35 0.34 0.35 0.36 0.37 0.36 0.35 0.31"}, "peaks_in_eV_(and_Mb)": {"r²SCAN, whole hole": "537.1 (1.04), 539.0 (1.40)", "r²SCAN, half a hole": "535.7 (0.73), 540.4 (1.46), 546.5 (0.49)", "LAK, whole hole": "537.2 (1.07), 539.1 (1.34)"}, "edge_eV": {"r²SCAN, whole hole": 533.67, "r²SCAN, half a hole": 533.82, "LAK, whole hole": 533.77}, "mean_energy_eV": {"r²SCAN, whole hole": 539.78, "r²SCAN, half a hole": 540.53, "LAK, whole hole": 539.82}}, "change_from_the_perfect_film_eV": {"edge": {"r²SCAN, whole hole": 1.93, "r²SCAN, half a hole": 2.16, "LAK, whole hole": 2.07}, "mean energy": {"r²SCAN, whole hole": 1.16, "r²SCAN, half a hole": 1.62, "LAK, whole hole": 1.2}}, "run_times": ["r²SCAN ground state, with core levels and field gradients, in VASP, 2 runs (154 to 155 atoms): 477 to 676 s each on 16 vCPUs (AMD EPYC, Intel Xeon).", "r²SCAN single point with a core hole, and its absorption at that density, in VASP, 2 runs (154 to 155 atoms): 1,368 to 1,631 s each on 16 vCPUs (Intel Xeon).", "r²SCAN single point with half a core hole, and its absorption at that density, in VASP, 2 runs (154 to 155 atoms): 1,104 to 2,217 s each on 16 vCPUs (AMD EPYC).", "LAK single point with a core hole, and its absorption at that density, in VASP, 2 runs (154 to 155 atoms): 2,079 to 2,521 s each on 16 vCPUs (AMD EPYC, Intel Xeon).", "LAK ground state, with core levels and field gradients, in VASP, 2 runs (154 to 155 atoms): 521 to 526 s each on 16 vCPUs (AMD EPYC, Intel Xeon)."]}